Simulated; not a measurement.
{"formula": "TaSe3", "space_group": "Pmmn", "property": "plasma frequency and Fermi velocity", "method": {"name": "r²SCAN+rVV10", "program": "The DFT code and BoltzTraP2 26.3.1", "known_error": "In our tests on 28 metals, its plasma frequencies missed the measured ones by 13% in the median and were mostly too high, most of all in the magnets Fe and FeSn, at 1.7 and 2.6 times the measured."}, "notes": ["BoltzTraP2 interpolated the bands from 1308 irreducible k-points. The sums over the Fermi surface are at 300 K, without spin–orbit coupling. The plasma frequency is Drude's, unscreened. All electrons are taken to have one mean free path λ, which isn't calculated. Correlations that make electrons heavier are left out."], "caution": "The crystal's structure or ground state is in some doubt; see the notes after the results.", "structure": {"origin_choice": 2, "cell": {"a": 3.416, "b": 8.021, "c": 6.642}, "sites": [["Ta", "2a", 0.25, 0.25, 0.012], ["Se", "2b", 0.25, 0.75, 0.6977], ["Se", "4e", 0.25, 0.5665, 0.1955]], "relaxed_in": "r²SCAN+rVV10", "starting_structure": "a calculated one from the Alexandria database"}, "values": {"plasma_frequency_eV": 3.37, "rms_fermi_velocity_1e5_m_per_s": 5.25, "resistivity_times_mean_free_path_1e-16_ohm_m2": 24.4, "lowest_plasma_frequency_eV": 0.82, "highest_plasma_frequency_eV": 4.43, "resistivity_times_mean_free_path_along_best_axis_1e-16_ohm_m2": 14.4, "resistivity_times_mean_free_path_along_worst_axis_1e-16_ohm_m2": 320}, "ground_state": {"method": "r²SCAN+rVV10", "program": "dft", "energy_above_hull_meV_per_atom": 89, "magnetic_order": "none"}, "notes_on_the_results": {"notes": ["The plasma frequency is 4.43 eV along a, 3.71 along b and 0.82 along c, with a root mean square of 3.37. On their own k-mesh, these sums have 0.36 states per eV and atom at the Fermi level.", "The resistivity times λ is 14.4 × 10⁻¹⁶ Ω m² along a, 19.8 along b and 320 along c, with a harmonic mean of 24.4.", "The remaining notes are on the crystal's structure and ground state.", "The crystal lies 89 meV per atom above another structure of this formula, one from the Materials Project in space group P2_1/m."]}, "run_times": {"this_property": ["r²SCAN+rVV10 single point with band energies, 7 runs (8 atoms, 240 k-points): from 9 s (bands at 320 k-points) to 46 s (bands at 1,308 k-points) on 16 vCPUs (Intel Xeon), summing to 2.1 min.", "BoltzTraP2, band interpolation and Boltzmann transport, 4 runs (8 atoms, 4 bands): from 4 s (84 irreducible k-points) to 13 s (1,308 irreducible k-points) on 4 vCPUs (AMD EPYC), summing to 26 s.", "Together these used 36 vCPU-minutes."]}}